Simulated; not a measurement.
{"formula": "Sr4Pt2Au", "space_group": "R-3m", "property": "optical response and colour of a metal", "method": {"name": "r²SCAN", "program": "dft", "known_error": "In our tests on 21 metals, its reflectance near 633 nm missed the measured one by 4 percentage points in the median, but by 19 to 28 in copper, TiN and AuAl₂, and in an earlier test by 38 in VN."}, "notes": ["The spectrum is that of independent particles, without local fields or spin–orbit coupling. The free electrons' damping isn't calculated, but taken as 0.1 eV. The transitions between bands are smeared by 0.1 eV, and their lifetimes, which would smooth peaks and dips, are left out.", "A reflectance is a flat surface's at normal incidence, and the colour is that of its mirror reflection in daylight. They and ε are means over polarisations. The film is free-standing and has that mean ε, and the sunlight is AM1.5G. The sphere is far smaller than the wavelength, and a value for a range is a mean over photon energy. The dip is the lowest clear local minimum from 390 to 750 nm, and its place is only rough.", "The lowest plasmon is taken as the first energy at which ε₁ rises through zero with an ε₂ under 2, or under 5 if that zero is sharp. The strongest peak of energy loss can lie far higher. Over 8 eV ε₁ often grazes zero, so the plasmon can be many eV wide, and another zero could have counted. Its energy hasn't been tested against measurement."], "values": {"unscreened_plasma_energy_of_free_electrons_eV": 2.87, "polarisation_of_plasmon_and_onset": "none, as they are those of the mean ε", "lowest_plasmon_eV": 9.97, "interband_onset_eV": null, "reflectance_percent": {"450 nm": 43, "550 nm": 32, "633 nm": 33, "650 nm": 38}, "permittivity_at_633_nm": {"ε1": 0.02, "ε2": 5.8}, "dip_in_reflectance": {"wavelength_nm": 570, "reflectance_percent": 30}, "interband_ε2": {"0.5 eV": 44, "0.75 eV": 51, "1 eV": 30, "1.25 eV": 17, "1.5 eV": 13, "2 eV": 6.0, "3 eV": 8.5, "5 eV": 4.5}, "colour_CIELAB": {"L*": 65, "a*": 2, "b*": -12, "C*": 12}, "sunlight_absorbed_by_an_opaque_piece_percent": 48, "daylight_through_a_10_nm_film_percent": 48, "width_of_hyperbolic_range_eV": 0.0, "absorption_of_a_small_sphere_in_water_um2_per_um3": {"400 to 700 nm": 25, "700 to 1350 nm": 9.4}, "mean_interband_ε2_from_800_to_2500_nm": 31}, "structure": {"cell": {"a": 5.229, "c": 25.765}, "sites": [["Sr", "6c", 0, 0, 0.1257], ["Sr", "6c", 0, 0, 0.376], ["Pt", "6c", 0, 0, 0.249], ["Au", "3a", 0, 0, 0]], "relaxed_in": "r²SCAN", "starting_structure": "a calculated one from the Alexandria database"}, "ground_state": {"method": "r²SCAN", "program": "dft", "energy_above_hull_meV_per_atom": 59, "magnetic_order": "none"}, "notes_on_the_results": {"notes": ["The mean ε₁ first rises through zero at 0.42 eV, but with an ε₂ of 49 that is too damped to count as a plasmon. The lowest zero that is sharp, or has little loss, is the plasmon at 9.97 eV. By axis, the lowest plasmons are: none under 8 eV (a zero at 0.41 eV is too damped) across c and 5.72 eV (a zero at 0.43 eV is too damped) along c.", "Up to 8 eV, the mean ε₂ of the transitions between bands has local peaks of 50 at 0.7 eV, 11 at 2.6 eV, 5.3 at 5.3 eV and 4.2 at 6.2 eV. It is already over 1 at 0.3 eV, the lowest energy that is looked at, so no onset is given. A clear window, in which it stays under 1 just above the plasmon, is looked for only where the plasmon lies under 5 eV.", "At 633 nm, by axis, ε is 0.18 + 6.1i across c and −0.30 + 5.3i along c.", "Between 0.5 and 5 eV, a small sphere of it in water absorbs with its most prominent peak at 1.87 eV, where its cross-section for each volume is 35 μm² per μm³ and ε is −3.3 + 4.8i for the polarisation that absorbs most. By 5 eV that cross-section has risen further, to 60. The sphere's plasmon needs ε₁ near −3.5 and a small ε₂.", "From 4.36 eV to 4.48 eV, ε₁ is negative for one polarisation and positive for another, and that is the widest of several such stretches. But to count as hyperbolic it has to be larger in size than ε₂ in both, and no such range is 0.05 eV wide. Within that stretch it comes nearest at 4.42 eV, where ε is −0.31 + 4.1i across c and 0.33 + 3.7i along c."]}, "run_times": {"this_property": ["r²SCAN single point with independent-particle optics (7 atoms, 338 k-points, 169-point k-mesh for the optics, 135 bands, k·p interpolation between the k-points): 77 s on 4 vCPUs (AMD EPYC)."]}}